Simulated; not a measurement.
{"formula": "Zr3O3N2", "space_group": "Cm", "property": "large polarons", "method": {"name": "r²SCAN, by Fröhlich's model and Feynman's solution of it, from the band masses, the Born charges and the vibrations at Γ", "program": "dft", "known_error": "In our tests on six simple semiconductors and halides, the electrons' coupling lay within 20% of the value that follows from measurements in five (listed by Devreese, arXiv:cond-mat/0004497) and was half of it in CuCl (whose measured phonon we took from memory), and holes, edges of d or f bands and compounds of Pb, Bi or Po weren't tested."}, "notes": ["Masses are in electron masses, at the polar phonons' energy from each band edge, and α is the Fröhlich coupling. The model leaves out short-range forces, which can trap a carrier whatever its α.", "Here k is in the reciprocal vectors of the cell that is given.", "The remaining notes are on the crystal's structure and ground state.", "The gap in r²SCAN is typically 20 to 30% too narrow, by our tests."], "values": {"electron_frohlich_coupling": 1.98, "electron_polaron_binding_meV": 173, "electron_polaron_mass_m_e": 1.7, "hole_frohlich_coupling": 3.04, "hole_polaron_binding_meV": 268, "hole_polaron_mass_m_e": null, "mean_longitudinal_polar_phonon_meV": 85}, "structure": {"cell": {"a": 10.598, "b": 4.053, "c": 10.655, "beta": 90.39}, "sites": [["Zr", "2a", 0, 0, 0], ["Zr", "2a", 0.0025, 0, 0.3707], ["Zr", "2a", 0.0472, 0, 0.6823], ["Zr", "2a", 0.665, 0, 0.1903], ["Zr", "2a", 0.7147, 0, 0.4939], ["Zr", "2a", 0.7172, 0, 0.8711], ["O", "2a", 0.5504, 0, 0.0058], ["O", "2a", 0.6103, 0, 0.6866], ["O", "2a", 0.8093, 0, 0.0461], ["O", "2a", 0.8124, 0, 0.3188], ["O", "2a", 0.8975, 0, 0.8156], ["O", "2a", 0.9018, 0, 0.5502], ["N", "2a", 0.0934, 0, 0.1784], ["N", "2a", 0.153, 0, 0.8607], ["N", "2a", 0.1578, 0, 0.5159], ["N", "2a", 0.5596, 0, 0.3595]], "relaxed_in": "r²SCAN", "starting_structure": "a calculated one from the Materials Project"}, "ground_state": {"method": "r²SCAN", "program": "dft", "energy_above_hull_meV_per_atom": 3, "magnetic_order": "none"}, "notes_on_the_results": {"notes": ["ε∞ is 5.42 and ε₀ is 19.3, and 1/ε∞ − 1/ε₀, as a mean over directions, is 0.132. The longitudinal polar modes that screen most lie between 72 and 98 meV.", "Electrons, at the zone-boundary point k = (1, 0, 0): the conductivity mass is 1.0, and α uses ⟨√m⟩² = 1.3. Summed over the polar modes, α is 1.98, and with a mean phonon of 85 meV the length √(ħ/2mω) is 5.8 Å. That is only a few atomic spacings, so the model's values are rough. The polaron is bound by 173 meV, and its mass is 1.7. With the band's anisotropy, the coupling adds to the polaron's mass, to first order, as α = 2.72 would in a round band. By direction and band, the masses run from about 0.40 to 7.9 or more, so one mass stands for them only roughly.", "Holes, at a point near k = (0.02, 0.19, −0.45): the conductivity mass is 2.0, and α uses ⟨√m⟩² = 3.1. Summed over the polar modes, α is 3.04, and with a mean phonon of 85 meV the length √(ħ/2mω) is 3.8 Å. The polaron is bound by 268 meV, and its mass is 5.8. With the band's anisotropy, the coupling adds to the polaron's mass, to first order, as α = 4.83 would in a round band. By direction and band, the masses run from about 0.66 to 30 or more, so one mass stands for them only roughly. So heavy a carrier, with so short a length, may really be a small polaron, which this model doesn't describe. Many carriers would lie further from the edge than the band was followed, so the conductivity mass and the polaron's mass are rough. The band is no ellipsoid, and by a rough estimate its warping could change the polaron's mass by over a fifth. So the polaron's mass counts as no value. By another interpolation of the bands, summed over the whole zone with any other valleys, the conductivity mass is about 1.8 instead.", "Each band within 0.12 eV of an edge is calculated out to 0.4 Å⁻¹ from it, and interpolated smoothly between the calculated directions. The conductivity mass is from the carriers' mean squared speed in those bands, by Boltzmann's weights. Their kT is set to two fifths of the phonons' energy, so that a parabolic band's current would be carried at that energy.", "For the coupling and the range of masses, a band is taken as a parabola in each direction, which understates α and the polaron's mass where it flattens further out. Where it doesn't reach the phonons' energy, the parabola is fitted where it comes nearest to that, and is rough. In the coupling, a split-off band counts by its Boltzmann factor at 300 K, or is left out if it's over 0.04 eV away and flat in some direction. A polaron's mass is the conductivity mass times the factor that Feynman's whole solution gives for the ellipsoid that best fits its band."]}, "run_times": {"this_property": ["r²SCAN DFPT Γ-point phonons, permittivity and Born charges with their ground state (16 atoms, 48 k-points, 256-point k-mesh for the field's response in a reduced basis): 19 min on 16 vCPUs (Intel Xeon).", "r²SCAN single point with band energies, 2 runs (16 atoms, 48 k-points): 9 s (bands at 105 k-points) and 46 s (bands at 393 k-points) on 16 vCPUs (AMD EPYC).", "r²SCAN single point with band energies, 2 runs (16 atoms, 48 k-points): 12 s (bands at 1 k-point) and 5.7 min (bands at 393 k-points) on 4 vCPUs.", "Together these used 5.7 vCPU-hours."]}}